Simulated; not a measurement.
{"formula": "Ti3Pd2Al2", "space_group": "R-3m", "property": "plasma frequency and Fermi velocity", "method": {"name": "r²SCAN", "program": "The DFT code and BoltzTraP2 26.3.1", "known_error": "In our tests on 28 metals, its plasma frequencies missed the measured ones by 13% in the median and were mostly too high, most of all in the magnets Fe and FeSn, at 1.7 and 2.6 times the measured."}, "notes": ["BoltzTraP2 interpolated the bands from 512 irreducible k-points. The sums over the Fermi surface are at 300 K, without spin–orbit coupling. The plasma frequency is Drude's, unscreened. All electrons are taken to have one mean free path λ, which isn't calculated. Correlations that make electrons heavier are left out.", "These are the figures of the magnetic order that is given, and can change much with that order.", "The remaining notes are on the crystal's structure and ground state.", "r²SCAN can give a metal moments that are too large, or that the real one lacks, and can choose the wrong order."], "values": {"plasma_frequency_eV": 2.32, "rms_fermi_velocity_1e5_m_per_s": 3.27, "resistivity_times_mean_free_path_1e-16_ohm_m2": 31.9, "lowest_plasma_frequency_eV": 2.23, "highest_plasma_frequency_eV": 2.5, "resistivity_times_mean_free_path_along_best_axis_1e-16_ohm_m2": 29.6, "resistivity_times_mean_free_path_along_worst_axis_1e-16_ohm_m2": 33.2, "spin_polarisation_of_current_percent": -15}, "structure": {"cell": {"a": 4.432, "c": 19.456}, "sites": [["Ti", "3a", 0, 0, 0], ["Ti", "6c", 0, 0, 0.1436], ["Pd", "6c", 0, 0, 0.2791], ["Al", "6c", 0, 0, 0.4208]], "relaxed_in": "r²SCAN", "starting_structure": "a calculated one from the Alexandria database"}, "ground_state": {"method": "r²SCAN", "program": "dft", "energy_above_hull_meV_per_atom": 32, "magnetic_order": "ferromagnetic"}, "notes_on_the_results": {"notes": ["The plasma frequency is 2.23 eV in the ab plane and 2.50 along c, with a root mean square of 2.32.", "The resistivity times λ is 33.2 × 10⁻¹⁶ Ω m² in the ab plane and 29.6 along c, with a harmonic mean of 31.9.", "The mean plasma frequency is 1.51 eV for the majority spin and 1.76 eV for the minority spin, which add in squares. In these sums the two spins have 0.17 and 0.14 states per eV and atom, with root-mean-square velocities of 2.88 and 3.70 × 10⁵ m/s. With one relaxation time, the current's spin polarisation is 15%, in favour of the minority spin."]}, "run_times": {"this_property": ["r²SCAN single point with band energies, 5 runs (7 atoms, 864 k-points, spin-polarised): from 10 s (bands at 320 k-points) to 17 s (bands at 213 k-points) on 16 vCPUs (Intel Xeon), summing to 66 s.", "BoltzTraP2, band interpolation and Boltzmann transport, 3 runs (7 atoms): from 3 s (9 bands, 98 irreducible k-points) to 4 s (10 bands, 512 irreducible k-points) on 4 vCPUs (AMD EPYC), summing to 10 s.", "Together these used 18 vCPU-minutes."]}}